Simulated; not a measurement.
{"formula": "GaAlO3", "space_group": "R32", "property": "point defect", "of": {"defect": "interstitial Al"}, "method": {"name": "DD-RSH-CAM supercell at one k-point, with the atoms relaxed from where r²SCAN left them after a search in PBEsol, and corrected for its size, with r²SCAN's changes of energy in a larger supercell of 190 atoms", "program": "VASP 6.6.1, with our DFT code for the band gap and the permittivities, and pydefect 0.10.1 for the correction", "known_error": "This sort of defect wasn't checked systematically, but donors' levels deeper than 0.1 eV were 0.4 eV from measured ones on average, and anion vacancies' 0.2 eV; those tests had no larger supercell and no relaxation in the hybrid."}, "notes": ["Charges from +3 to +1 were calculated, in a supercell of 80 atoms whose images lie 9.8 Å apart. There, at one mean-value k-point, away from Γ, VASP relaxed twelve defect structures with PBEsol, and then, with r²SCAN, the best at each charge that the defect held. A relaxation stops, often at its first step in the second functional, once it is predicted to gain under 4 meV more in the first or 8 meV in the second, and that gain is counted. One that runs out of steps may have up to 50 meV left. The size correction (after Kumagai and Oba) uses a static permittivity of 10.7 to 14.9 by axis.", "Each charge's spin was chosen in PBEsol, at a k-point that splits degenerate levels, so a higher one may be the true one. Only its likeliest places were calculated, so a lower one may have been missed. Only the nearest neighbours are listed, so longer bonds may be left out.", "The remaining notes are on the crystal's structure and ground state.", "The gap in r²SCAN is typically 20 to 30% too narrow, by our tests."], "caution": "Some of these results are doubtful; see the notes after them.", "structure": {"cell": {"a": 4.876, "c": 13.212}, "sites": [["Ga", "6c", 0, 0, 0.1043], ["Al", "6c", 0, 0, 0.3971], ["O", "9d", 0.3165, 0, 0], ["O", "9e", 0.7055, 0, 0.5]], "relaxed_in": "r²SCAN", "starting_structure": "an ordered model of a disordered alloy, made by putting other elements into a structure from the Materials Project or the Crystallography Open Database and relaxing it with the learned potential PET-OMat"}, "values": {"host_band_gap_eV": 7.68, "stable_charges": [3, 1, 0], "further_charges_may_be_stable": true, "transition_levels": [{"charges": "+3/+1", "above_valence_band_eV": 6.47, "below_conduction_band_eV": 1.21}, {"charges": "+1/0", "above_valence_band_eV": 7.65, "below_conduction_band_eV": 0.03, "kind": "shallow donor"}]}, "ground_state": {"method": "r²SCAN", "program": "our DFT code", "energy_above_hull_meV_per_atom": 20, "magnetic_order": "none"}, "notes_on_the_results": {"notes": ["VASP then relaxed the perfect cell and three of the defect's structures in DD-RSH-CAM, on the same lattice. The perfect cell's atoms moved by up to 0.01 Å, which gained 0.02 eV, and the defect's structures were given the same moves beforehand. The valence-band top is the perfect cell's highest level, moved by r²SCAN's step from its k-point to the true top. The gap of 7.68 eV is DD-RSH-CAM's by our DFT code on r²SCAN's structure, plus the 0.03 eV by which relaxing widened it at the cell's k-point. DD-RSH-CAM's share of exact exchange falls from 100% at short range to 29% at long range, which is the inverse of the crystal's electronic permittivity, and is half way between at 0.3 Å.", "With r²SCAN, VASP also relaxed the states that are stable or nearly so in a larger supercell, of 190 atoms whose images lie 13.0 Å apart, and corrected them likewise. That changed their energies by +0.04 eV at +3, −0.04 eV at +2 and −0.16 eV at +1. DD-RSH-CAM wasn't run in that cell, and its energies at those charges are given the same changes.", "As the Fermi level rises through the gap, the defect's charge goes from +3 to +1, then 0. (+3/+1) lies 6.47 eV above the valence-band top and 1.21 eV below the conduction-band bottom. It takes more than one electron at once (negative U), and there the charge +2 lies 0.26 eV higher. (+1/0) is shallow: no supercell had that charge, and a hydrogen-like model with a calculated band mass of 0.34 free-electron masses binds it by roughly 0.032 eV. No negative state was found to be stable in the gap.", "Counting from the valence-band top, the study from r²SCAN's energies, in HSE06's gap of 6.0 eV, has (+3/+2) at 4.73 eV; (+2/+1) unsettled at 5.84 eV; (+1/0) shallow, about 0.032 eV from the conduction-band bottom by a hydrogen-like model. That puts (+3/+2) 1.29 eV below HSE06's conduction-band bottom. That study's energy at a charge of +2 isn't plain r²SCAN's, whose self-interaction tends to spread a carrier. The trapped electron's energy is taken from its orbital, as calculated in the same structure without that carrier. Not all of that study's levels are settled.", "At a charge of +3, it has 6 O at 1.87 Å. At a charge of +1, it has 6 O at 2.00 to 2.03 Å and 1 Ga at 2.21 Å.", "The defect's own relaxation in DD-RSH-CAM gained 0.02 eV at +3, 0.04 eV at +2 and 0.07 eV at +1. With self-interaction taken out, the study in r²SCAN traps an electron 1.29 eV from the conduction-band bottom, at a charge of +2. Methods can differ by half an eV or more on such a carrier, even on one structure.", "The following capture's numbers are only for information, and aren't settled, since one of its two states isn't counted as stable. At a charge of +1 the defect can capture a hole from the valence-band top, which frees 6.21 eV. The atoms then move, by 1.6 amu^½ Å in mass-weighted distance, and give 1.58 eV to phonons, so the emission peaks at 4.63 eV. Of that relaxation, 0.44 eV is the correction for the cell's size, mostly for the ions' polarisation beyond it. The motion and its forces are only those within the cell. By the forces that set off that motion, the phonons' mean energy is 81 meV, and so the Huang–Rhys factor is 19. That makes the band 0.84 eV wide at half its height in the cold, and 0.88 eV at 300 K. The two states' parabolas cross 3.4 eV up, which is the classical barrier to capture without light. Any error in DD-RSH-CAM's gap passes into these energies. This capture is at the level (+2/+1), 6.21 eV above the valence-band top and 1.47 eV below the conduction-band bottom. That isn't among the levels above, since the state at a charge of +2 misses being stable by 0.26 eV where it comes nearest. In that state, with one unpaired electron and 46% of the atoms' spin on one Ga, it has 6 O at 1.94 Å and 1 Ga at 2.32 Å.", "No run was made at a charge of 0, so a deeper state there isn't ruled out. No run was made at a negative charge, since the search stops where PBEsol shows no level of the defect's own for more electrons, so such a state isn't ruled out.", "A shallow level's depth isn't the hybrid's own, since the model takes its mass and permittivity from the study in r²SCAN. In our tests on nine oxides of Zn, Cd or main-group metals, DD-RSH-CAM's gap was always wider than the measured one, by 0.7 eV on average. So this gap may be too wide, and levels may lie nearer one edge or both than is given."]}, "run_times": {"this_property": ["Our DFT code, r²SCAN DFPT permittivity and Born charges with their ground state (10 atoms, 100 k-points, further k-points of its own for the field's response): 13 s on 4 vCPUs (AMD EPYC).", "Our DFT code, RPA@r²SCAN dielectric matrix at one q-point with its ground state (10 atoms, 9 k-points, 814 empty bands, 150 eV screening cutoff): 17 s on 4 vCPUs (AMD EPYC).", "Our DFT code, DD-RSH-CAM single point (10 atoms, 4×4×4 k-mesh): 12 s on 16 vCPUs (AMD EPYC).", "Our DFT code, DD-RSH-CAM's screened stand-in single point with band energies (10 atoms, 4×4×4 k-mesh, bands at 3 k-points): 25 s on 16 vCPUs (AMD EPYC).", "Our DFT code, r²SCAN single point (10 atoms, 100 k-points): 5 s on 4 vCPUs (AMD EPYC).", "Our DFT code, HSE06 single point with band energies (10 atoms, 4×4×4 k-mesh, bands at 3 k-points): 18 s on 16 vCPUs (AMD EPYC).", "Our DFT code, r²SCAN single point with band energies (10 atoms, 6×6×6 k-mesh, bands at 4 k-points): 8 s on 4 vCPUs (AMD EPYC).", "Our DFT code, r²SCAN DFPT Γ-point phonons, permittivity and Born charges with their ground state (10 atoms, 100 k-points, further k-points of its own for the field's response): 11 s on 16 vCPUs (AMD EPYC).", "pydefect, finite-size charge corrections, 27 runs: 2 to 5 s each on 4 vCPUs (AMD EPYC), summing to 72 s.", "Its runs, timed or not, include those on the perfect crystal, and the semilocal search for the defect's structures."]}}